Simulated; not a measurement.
{"formula": "Pd2Pt6Cu", "space_group": "P-6m2", "property": "Bader charges", "method": {"name": "r²SCAN, with Bader's analysis of the density", "program": "our DFT code", "known_error": "In our tests on over 100 crystals, our DFT code's and VASP's mean charges of an element differed by 0.01 e in the median, and by about 0.3 e at most, in perchlorates, where our DFT code's match a calculation with all the electrons."}, "notes": ["Sites are numbered by element in the order of the structure's list, and are given only where an element's atoms differ by 0.05 e or more.", "A Bader charge is not an oxidation state: in a salt it's usually smaller, and in an alloy it also counts how the atoms share the space.", "Our own script averages the atoms' charges, and gives any maximum of the density on a bond between two like atoms of a non-metal or metalloid to those atoms.", "Electrons between the atoms, as in an electride, count as an atom's unless the density has a maximum there.", "The values leave out spin–orbit coupling."], "structure": {"cell": {"a": 2.718, "c": 21.14}, "sites": [["Pd", "2g", 0, 0, 0.3272], ["Pt", "2g", 0, 0, 0.1007], ["Pt", "2h", "1/3", "2/3", 0.2156], ["Pt", "2h", "1/3", "2/3", 0.4381], ["Cu", "1c", "1/3", "2/3", 0]], "relaxed_in": "r²SCAN", "starting_structure": "a calculated one from the Alexandria database"}, "values": {"mean_charges_e": {"Pd": 0.09, "Pt": -0.09, "Cu": 0.36}, "charges_of_unlike_sites_e": {"Pt1": -0.17, "Pt2": -0.06, "Pt3": -0.03}, "mean_basin_volumes_Å3": {"Pd": 14.2, "Pt": 16.0, "Cu": 10.8}}, "ground_state": {"method": "r²SCAN", "program": "our DFT code", "energy_above_hull_meV_per_atom": 68, "magnetic_order": "none"}, "notes_on_the_results": {"notes": ["The remaining notes are on the crystal's structure and ground state.", "Another structure of this formula, one from Alexandria in space group P4_2/mnm, lies 49 meV per atom below the crystal."]}, "run_times": {"this_property": ["Our DFT code, r²SCAN single point with Bader charges (9 atoms, 972 k-points): 84 s on 4 vCPUs (Intel Xeon)."]}}